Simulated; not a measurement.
{"formula": "SrPb2NpO8", "space_group": "Cmmm", "property": "magnetic ground state among collinear orders", "method": {"name": "r²SCAN", "program": "dft", "known_error": "On compounds of Ce, Yb and the actinides in our tests, it told rightly whether a magnet has a net moment or is an antiferromagnet in 29 of 41, and gave moments to 30 of 43 that have no magnetic order."}, "notes": ["The moments are spins alone, and a site's is that within a sphere whose radius is about 0.4 of its atom's shortest bond.", "A label such as O3 counts that element's sites, in the structure's order.", "The values with spin–orbit coupling rest on a further run, with no atom moved and the spins started along c. All the others leave it out. A small change in an actinide's spin doesn't show that the coupling matters little.", "A partly filled 5f shell has several states in r²SCAN, and a calculation can end in one that is up to 0.1 eV per atom above the lowest, with another gap and another ranking of the magnetic orders.", "The moments on neptunium are the spins alone, without the orbital moment, which opposes the spin and is usually as large or larger. The real moments on neptunium, and their order, may be quite different, or they may vanish.", "r²SCAN puts the filled 5f levels of neptunium too high and the empty ones too low, so the real gap may be much wider than r²SCAN's, as it was by 1.5 to 2 eV in our tests of three dioxides."], "caution": "Some of these results are doubtful; see the notes after them.", "structure": {"cell": {"a": 7.233, "b": 7.429, "c": 6.831}, "sites": [["Sr", "2a", 0, 0, 0], ["Pb", "4l", 0, 0.5, 0.2517], ["Np", "2d", 0, 0, 0.5], ["O", "4i", 0, 0.3222, 0], ["O", "4j", 0, 0.3081, 0.5], ["O", "8o", 0.1911, 0, 0.2926]], "relaxed_in": "r²SCAN", "starting_structure": "a calculated one from the Alexandria database"}, "values": {"magnetic_order": "antiferromagnetic", "kind_of_order_is_decided_in_this_method": false, "net_moment_μB_per_formula_unit": 0.0, "site_moments_μB": {"Np": [0.97, -0.97], "O3": [0.04, -0.04]}, "with_spin_orbit": {"sizes_of_spin_moments_μB": {"Np": 0.9}}, "without_it_on_the_same_k_points": {"sizes_of_spin_moments_μB": {"Np": 0.97}}, "list_of_orders": [{"order": "the ground state's order (spins opposed in half of the Np–Np pairs at 5.18 Å and none at 6.83 Å)", "energy_meV_per_magnetic_atom": -0.5}, {"order": "spins opposed in half of the Np–Np pairs at 5.18 Å and all at 6.83 Å", "energy_meV_per_magnetic_atom": -0.3}, {"order": "spins opposed in all of the Np–Np pairs at 5.18 Å and none at 6.83 Å", "energy_meV_per_magnetic_atom": -0.1}, {"order": "spins opposed in none of the Np–Np pairs at 5.18 Å and all at 6.83 Å", "energy_meV_per_magnetic_atom": 0.0}, {"order": "parallel spins", "energy_meV_per_magnetic_atom": 0}]}, "ground_state": {"method": "r²SCAN", "program": "dft", "energy_above_hull_meV_per_atom": 110}, "notes_on_the_results": {"notes": ["By their coarse meshes of k-points, the list's energies can be several meV off.", "The lowest orders that were compared lie within 1 meV per magnetic atom of each other, so in this method the crystal would order only below about 10 K, if at all, unless other pairs of spins couple more strongly.", "The magnetic order is undecided, since the lowest states are too close to rank with confidence. One of them has a net moment of 1.0 μB per formula unit, and the values are for another. Spins are opposed in half of the Np–Np pairs at 5.18 Å and in none at 6.83 Å. The spins form alternating (110) layers, 5.2 Å apart.", "This is the lowest state found from seven collinear starts. The list's distances and energies, per Np, are from rougher runs with fewer k-points, on the structure relaxed from parallel spins. With the full k-points, and relaxed only where that promised a gain, this state lies 0.5 meV per Np below parallel spins. Relaxing this order promised next to no gain, so its structure is the one to which the parallel start relaxed. The gap depends on the order: in r²SCAN and on the same k-points, another state, with a net moment of 1.0 μB per formula unit, has a gap that is 0.07 eV narrower. The list leaves out further states, from +0.1 up."]}}